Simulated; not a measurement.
{"step": "Ru(C2H5)Cp(CO)2* + O* → Ru(CH3CH)Cp(CO)2* + OH*", "abbreviations": {"Cp": "cyclopentadienyl, C5H5"}, "face": "Ru(10-15)", "about": "Part of a network of reactions for the thermal atomic layer deposition of Ru on itself. The slab was cut from the crystal at rev-vdW-DF2's lattice (a = 2.711, c = 4.276 Å), and is 7.2 Å thick, with its lowest 50% of atoms held. It has narrow (0001) terraces, between steps of both close-packed sorts. In rev-vdW-DF2's tests of this slab with Cl, CO and an adatom, a finer k-mesh than the energies' moved an energy of adsorption by up to 0.01 eV (0.6%), a wider cell (where the site was the same) by 0.01 eV (0.6%), and more held layers by 0.13 eV (7.0%), where the percentages are of those energies' mean size.", "method": "Plane-wave PAW DFT in our DFT code. rev-vdW-DF2 made the structures and vibrations, from starts that learned potentials proposed, and r²SCAN+rVV10, optB88-vdW and RPBE are single points on those structures. optB88-vdW is close kin to rev-vdW-DF2, so their agreement shows little, and RPBE has no dispersion, so it binds large fragments too weakly. A star marks what is adsorbed. Each fragment is alone in its cell on a clean face, where a film that grows is crowded and rough. Energies are electronic, with no zero-point energy unless they say so. The slab is Ru100, with its lowest 50 atoms held, in a cell of 1.69 nm² by 25 Å, with a dipole correction. Its k-mesh is 2×2 shifted for structures and 2×2 shifted for energies, which are extrapolated from a Gaussian smearing of 0.2 eV. Each energy had a search for lower electronic states. rev-vdW-DF2's also tested for a magnet, and the other methods have spin only where it found one. Wavenumbers are with the slab held still, so by the reduced mass the stretch of a bond to one of its atoms is too low, by up to about half where that atom is much the lighter. Reactants and products are each at their lowest found, and apart, from runs that aren't among those timed here. For a metal complex that any cycle doses, a whole silane, H2, O2, O3 and N2O, that is only among the forms in which it lands from the gas. Atoms count as bonded within 1.22 times the sum of their covalent radii plus 0.1 Å, and hollows of different stacking aren't told apart.", "search": "The learned potential PET-MAD began 18 scans and 40 guesses with the bonds half made, and refined the lowest, which it also tried at 24 other places. Another learned potential climbed from 32 copies of the lowest tops. DFT tried 4 of the lowest paths, and a lower one may exist. Moves between sites and conformers are taken to be faster than the step. One calculator jumped between all these structures, which is the likely cause of any warning on its trajectory's energy.", "known_errors": ["Against 15 barriers of small molecules on Ru, Rh, Ir and NiAl, derived from measurements (three are those of functionals that match molecular beams, one of them RPBE), the mean absolute error was 0.41 eV (46% of the mean size) in rev-vdW-DF2, 0.50 (55%) in r²SCAN+rVV10, 0.35 (39%) in optB88-vdW and 0.16 (18%) in RPBE. On average rev-vdW-DF2 put the 7 from the gas 0.56 eV (77%) too low, the 5 splittings on the surface 0.29 eV (31%) too low and the 3 recombinations 0.28 eV (22%) too high. In rev-vdW-DF2, 29 differences between them of over 0.2 eV (0.87 on average) were 58% off, and 86% had the right sign. So rev-vdW-DF2 missed our pass mark (0.2 eV and 25%, with differences under 50% off and 85% right in sign). RPBE met it. Trends between faces are barely tested. No measured case had a halogen, a precursor or a large ligand, or was on Mo or a silicide.", "In all 26 whole reactions that were checked against tabulated enthalpies (of metal halides, carbonyls and RuO₄), all four methods put the way from the gaseous precursor to the film too far uphill, by a mean 1.6 to 1.9 eV a molecule (47% to 57% of the mean size). Their spread doesn't show this error, and how it's shared among the steps is unknown.", "A random 162 steps were searched again on PET-MAD alone, about three times as hard and from another seed. In rev-vdW-DF2 its top was over 0.1 eV lower (about 14% of a typical barrier) in 24, and that much higher in 11. Only 10 of the lower ones were converged saddles that lead to the products, and those were at most 0.5 eV lower.", "As a test of the program alone, VASP made r²SCAN+rVV10 single points on the same structures for 1099 steps of smaller fragments without spin. Its barriers differed from our DFT code's by a mean 0.004 eV (0.6% of their mean size), and by at most 0.03."], "outcome": "The top is a saddle that was converged on DFT's forces, with a negative curvature along its mode. DFT relaxations from its two sides gave the structures before and after it. Those could stop at 0.05 eV/Å, so either may be a shelf and no true minimum.", "in_rev-vdW-DF2": {"apart": {"Ru(C2H5)Cp(CO)2*": "Ru to 4 Ru; C to 1 Ru (×4); O to 1 Ru (×2); C to 3 Ru", "O*": "O to 2 Ru", "Ru(CH3CH)Cp(CO)2*": "Ru to 5 Ru; C to 1 Ru (×3); C to 2 Ru; H to 1 Ru; C to 3 Ru; O to 1 Ru", "OH*": "O to 2 Ru"}, "along_the_path": {"before": {"eV_against_the_top_on_the_structures_mesh": -1.62, "parting_C2–H4_Å": 1.1, "forming_H4–O23_Å": 2.52, "bonded": "Ru to 2 Ru; C to 1 Ru (×2); O to 1 Ru (×2); O to 3 Ru"}, "top": {"eV_against_the_top_on_the_structures_mesh": 0.0, "parting_C2–H4_Å": 1.56, "forming_H4–O23_Å": 1.11, "bonded": "Ru to 2 Ru; C to 1 Ru (×2); O to 1 Ru (×2); O to 3 Ru"}, "after": {"eV_against_the_top_on_the_structures_mesh": -0.34, "parting_C2–H4_Å": 2.85, "forming_H4–O23_Å": 0.97, "bonded": "Ru to 2 Ru; C to 2 Ru; C to 1 Ru; O to 1 Ru; O to 3 Ru"}}, "at_the_top": {"bonds_to_the_slab_Å": {"Ru1–Ru(s)": [2.68, 2.9], "C19–Ru(s)": [1.94], "O20–Ru(s)": [2.23], "C21–Ru(s)": [1.95], "O22–Ru(s)": [2.19], "O23–Ru(s)": [2.08, 2.15, 2.26]}, "own_bonds_Å": {"Ru1–C2": 2.04, "C2–C5": 1.5, "Ru1–C9": 2.29, "Ru1–C11": 2.27, "C9–C11": 1.42, "Ru1–C13": 2.26, "C11–C13": 1.44, "Ru1–C15": 2.29, "C13–C15": 1.43, "Ru1–C17": 2.29, "C9–C17": 1.44, "C15–C17": 1.42, "Ru1–C19": 2.03, "C19–O20": 1.24, "Ru1–C21": 2.12, "C21–O22": 1.23}, "bader_charge_e": -1.26, "bader_charges_e": {"Ru1": 0.73, "C2": -0.29, "C5": 0.01, "C9": -0.11, "C11": -0.09, "C13": -0.1, "C15": -0.07, "C17": -0.1, "C19": 0.54, "O20": -1.11, "C21": 0.55, "O22": -1.13, "O23": -0.99}, "work_function_eV": {"clean": 4.87, "with_it": 4.2}, "d_band_centre_of_the_bonded_atoms_when_clean_eV": -1.4, "largest_move_of_a_slab_atom_Å": 0.15, "wavenumbers_cm-1": "878i 52 59 61 66 99 115 118 150 156 169 180 218 255 273 285 298 310 324 344 353 368 387 398 451 477 521 568 575 603 656 786 806 811 815 823 840 885 903 939 983 986 997 1011 1041 1046 1057 1102 1221 1244 1245 1333 1340 1344 1403 1413 1414 1424 1467 1489 2864 2924 2931 3007 3129 3139 3146 3151 3160"}}, "notes": ["Whatever has over nine atoms other than H is in a wider cell than the rest. Each energy is taken against its own cell's clean slab."], "run_times": ["a search for a fragment's poses with the learned potential PET-MAD (122 atoms): 2,779 s on 16 vCPUs (AMD EPYC).", "a search for a step's saddles with the learned potential PET-MAD (123 atoms): 2,624 s on 16 vCPUs (AMD EPYC).", "rev-vdW-DF2 search for a saddle and its ends in our DFT code, with the learned potential PET-MAD choosing the steps, 2 runs (123 atoms): 1,373 to 15,905 s each on 16 vCPUs (AMD EPYC, Intel Xeon).", "rev-vdW-DF2 relaxation of a slab in our DFT code (100 atoms): 60 s on 16 vCPUs (AMD EPYC).", "rev-vdW-DF2 single point on a slab in our DFT code, with a search for lower electronic states, 3 runs (100 to 123 atoms): 44 to 888 s each on 16 vCPUs (AMD EPYC).", "r²SCAN+rVV10 single point on a slab in our DFT code, with a search for lower electronic states, 2 runs (100 to 123 atoms): 226 to 673 s each on 16 vCPUs (AMD EPYC, Intel Xeon).", "optB88-vdW single point on a slab in our DFT code, with a search for lower electronic states, 2 runs (100 to 123 atoms): 54 to 174 s each on 16 vCPUs (AMD EPYC, Intel Xeon).", "RPBE single point on a slab in our DFT code, with a search for lower electronic states, 2 runs (100 to 123 atoms): 59 to 66 s each on 16 vCPUs (AMD EPYC, Intel Xeon).", "searches for saddles and their ends with a learned potential, and not DFT (123 atoms): 41 s on one shared H100.", "rev-vdW-DF2 force constants of an adsorbate by finite differences in our DFT code, 4 runs (123 atoms): 1,556 to 5,719 s each on 16 vCPUs (AMD EPYC, Intel Xeon)."]}